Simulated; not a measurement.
{"formula": "Fe3Se8", "space_group": "R-3", "property": "magnetic ground state among collinear orders", "method": {"name": "r²SCAN", "program": "dft", "known_error": "On metals of V to Ni other than oxides and halides in our tests, it told rightly whether a magnet has a net moment or is an antiferromagnet in 82 of 96, made strong magnets' net moments 14% too large on average, and gave moments to 13 of 22 that have no magnetic order. Its competing phases and elements may have used any of our builds. Put on one zero, their energies agreed within 0.13 meV per atom in nine of ten, but about one magnetic run in fifty ended in another state."}, "notes": ["The moments are spins alone, and a site's is that within a sphere whose radius is about 0.4 of its atom's shortest bond.", "The polarisation is averaged over about 0.1 eV.", "Moments that are too large can reverse the polarisation's sign, as they do in iron.", "In our tests r²SCAN made most magnetic metals' net moments too large, a few by over half. A weak moment can be several times too large, and even a large one may not be real.", "Without a U, r²SCAN can turn an insulating sulfide or selenide with moments into a metal, as r²SCAN did GaV₄S₈ in our tests, though most such metals had no gap in HSE06 either."], "caution": "Some of these results are doubtful; see the notes after them.", "structure": {"cell": {"a": 8.701, "c": 10.538}, "sites": [["Fe", "9d", 0.5, 0, 0.5], ["Se", "6c", 0, 0, 0.1152], ["Se", "18f", 0.0179, 0.265, 0.3684]], "relaxed_in": "r²SCAN", "starting_structure": "a calculated one from the Alexandria database"}, "values": {"magnetic_order": "ferrimagnetic", "kind_of_order_is_decided_in_this_method": false, "net_moment_μB_per_formula_unit": 3.03, "magnetisation_T": 0.15, "site_moments_μB": {"Fe": [3.27, 3.07, -3.33]}, "spin_polarisation_at_fermi_level_percent": 26, "list_of_orders": [{"order": "the ground state's order (spins opposed in 2/3 of the Fe–Fe pairs at 4.32 Å and none at 6.13 Å)", "energy_meV_per_magnetic_atom": -138}, {"order": "spins opposed in 1/3 of the Fe–Fe pairs at 4.32 Å and 2/3 at 6.13 Å", "energy_meV_per_magnetic_atom": -28}, {"order": "spins opposed in all of the Fe–Fe pairs at 4.32 Å and all at 6.13 Å", "energy_meV_per_magnetic_atom": -14.5}, {"order": "spins opposed in 1/3 of the Fe–Fe pairs at 4.32 Å and all at 6.13 Å", "energy_meV_per_magnetic_atom": -1.0}, {"order": "parallel spins", "energy_meV_per_magnetic_atom": 0}]}, "ground_state": {"method": "r²SCAN", "program": "dft", "energy_above_hull_meV_per_atom": 66}, "notes_on_the_results": {"notes": ["By their coarse meshes of k-points, the list's energies can be several meV off.", "The magnetic order is undecided, since the lowest states are too close to rank with confidence. One of them has opposed spins and no net moment, and the values are for another. Spins are opposed in 2/3 of the Fe–Fe pairs at 4.32 Å and in 2/3 at 4.35 Å.", "This is the lowest state found from 17 collinear starts. The list's distances and energies, per Fe, are from rougher runs with fewer k-points, on one structure close to the final one. With the two compared states relaxed and with the full k-points, this state lies 8.7 meV per Fe below the state whose large Fe spins are parallel.", "In its magnetic order, a distortion strains the crystal by up to 0.3% and shifts atoms by up to 0.04 Å, which is averaged out in the structure that is given. Before that averaging, 1/3 of Fe has 6 Se (2 at 2.51, 2 at 2.55 and 2 at 2.58 Å), 1/3 has 6 Se (2 at 2.55 and 4 at 2.56 Å) and 1/3 has 6 Se (2 at 2.53, 2 at 2.55 and 2 at 2.57 Å)."]}}